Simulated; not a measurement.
{"formula": "EuZnSi", "space_group": "P6_3/mmc", "property": "surface energy and work function", "of": {"face": "(0 0 0 1)", "terminations": ["ZnSi, with Eu at 2.15 Å beneath it as cut", "Eu, with ZnSi at 2.15 Å beneath it as cut"]}, "method": {"name": "r²SCAN on a slab", "program": "dft", "known_error": "In our r²SCAN tests on four faces of Fe and Ni, work functions were 0.25 to 1.0 eV too low, and Fe's mean surface energy matched measurement; other magnets' are untested."}, "notes": ["The slab was started in the crystal's magnetic order, and no other was tried at the face.", "The surface stress is rough: in our test on one face of a metal, it went from 0.8 to 1.9 N/m with the mesh and the thickness.", "The moments are sizes, for each element's outermost atoms, however deep those lie. Each is within a sphere whose radius is about 0.4 of its atom's shortest bond, so a change in that bond at the face changes the value by that alone.", "The cut breaks 19.6 Eu–Si (3.25 Å) and 19.6 Eu–Zn (3.25 Å) bonds per nm², for the two new faces together.", "The slab's two sides differ, so its energy and stress are their means, and any pair of numbers is in the order of the terminations.", "The slab is bare and stoichiometric. A learned potential (PET-OMat) chose its cut and starting positions, from which r²SCAN relaxed it, with its middle held. A reconstruction may have been missed, and no other thickness was tried.", "The remaining notes are on the crystal's structure and ground state.", "r²SCAN puts Eu's filled 4f levels too high, which narrows the gap of a compound of divalent Eu or closes it, and its volume can be 5% too small.", "r²SCAN can choose the wrong magnetic order in a metal."], "caution": "The crystal's structure or ground state is in some doubt; see the notes after the results.", "structure": {"cell": {"a": 4.208, "c": 8.608}, "sites": [["Eu", "2a", 0, 0, 0], ["Zn", "2c", "1/3", "2/3", 0.25], ["Si", "2d", "1/3", "2/3", 0.75]], "relaxed_in": "r²SCAN", "starting_structure": "a measured one from the Crystallography Open Database", "slab": {"atoms": 12, "thickness_A": 17.2, "surface_cell": {"a": 4.21, "b": 4.21, "gamma": 120.0}}}, "values": {"mean_surface_energy_J_per_m2": 1.21, "work_function_eV": [4.81, 2.82], "mean_tensile_surface_stress_averaged_over_directions_N_per_m": -0.1, "outer_atoms_move_out_from_slab_middle_A": [{"Zn": -0.09, "Si": -0.38}, {"Eu": -0.08}], "moment_within_spheres_of_topmost_atoms_μB": [{"Eu": 6.62}, {"Eu": 7.0}], "their_moment_within_spheres_in_the_crystal_μB": [{"Eu": 6.8}, {"Eu": 6.8}]}, "ground_state": {"method": "r²SCAN", "program": "dft", "energy_above_hull_meV_per_atom": 0, "magnetic_order": "ferromagnetic"}, "notes_on_the_results": {"notes": ["Another cut of this face gives 1.15 J/m².", "The remaining notes are on the crystal's structure and ground state.", "Learned potentials relaxed some other structures of this formula and put them higher, and DFT didn't calculate them, so one may still be lower."]}, "run_times": {"this_property": ["The learned potential PET-OMat, first guess at the structure, which DFT may not use (6 atoms): 11 s on 4 vCPUs (AMD EPYC).", "The learned potential PET-OMat, screening and relaxations of candidate slabs, 3 runs (at most 96 atoms): from 25 s (1 face) to 3.5 min (13 faces) on 16 vCPUs, summing to 4.6 min.", "r²SCAN relaxation in a fixed cell, 5 runs (spin-polarised, cell with vacuum): from 36 s (12 atoms, 81 k-points, 4 steps) to 2.0 min (24 atoms, 36 k-points, 5 steps) on 16 vCPUs, summing to 6.5 min.", "r²SCAN single point (24 atoms, 65 k-points, spin-polarised, cell with vacuum): 5 s on one H100 GPU.", "r²SCAN single point, 5 runs (spin-polarised): from 32 s (6 atoms, 1,352 k-points) to 5.5 min (24 atoms, 104 k-points, cell with vacuum) on 4 vCPUs, summing to 12 min.", "r²SCAN single point, 3 runs (spin-polarised, cell with vacuum): from 17 s (12 atoms, 169 k-points) to 2.3 min (18 atoms, 91 k-points) on 16 vCPUs, summing to 3.2 min.", "Together these used 4.6 vCPU-hours and 5 s of an H100.", "These runs were for 5 cuts of its faces together."]}}